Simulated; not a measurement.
{"formula": "Li4GeO4", "space_group": "Cmcm", "property": "vacancy", "of": {"defect": "O vacancy", "site": ["O", "8g", 0.1951, 0.5366, 0.25], "charge": 0}, "method": {"name": "r²SCAN supercell, relaxed in a fixed cell", "program": "dft", "known_error": "In 25 pure metals the vacancy's energy was 0.3 eV from the measured one on average and up to 1.1 eV off, and O's in twelve oxides 0.8 eV and up to 1.9; no alloy or metallic compound was checked, and of magnetic compounds only two oxides, whose O vacancies were 0.3 and 0.9 eV too high."}, "notes": ["It is in a supercell of 108 atoms that repeats every 9.8 Å.", "In the compound the chemical potential of O is at most its element's, and wherever it is lower, the vacancy costs less by as much.", "Only the neutral defect was calculated, though in a crystal with a gap a charged one may cost less.", "An element's sites are numbered in the order in which the structure lists them.", "The remaining notes are on the crystal's structure and ground state.", "The gap in r²SCAN is typically 20 to 30% too narrow, by our tests."], "caution": "The crystal's structure or ground state is in some doubt; see the notes after the results.", "structure": {"cell": {"a": 7.754, "b": 7.307, "c": 6.038}, "sites": [["Li", "8e", 0.1612, 0, 0], ["Li", "8g", 0.1474, 0.2721, 0.25], ["Ge", "4c", 0, 0.6601, 0.25], ["O", "8f", 0, 0.2042, 0.5067], ["O", "8g", 0.1951, 0.5366, 0.25]], "relaxed_in": "r²SCAN", "starting_structure": "a measured one from the Crystallography Open Database"}, "values": {"formation_energy_with_its_atom_put_in_its_element_eV": 4.74, "the_same_with_no_atom_moved_eV": 5.31, "element_as": "O₂ molecules", "change_of_net_moment_muB": 0.0}, "ground_state": {"method": "r²SCAN", "program": "dft", "energy_above_hull_meV_per_atom": 0, "magnetic_order": "none"}, "notes_on_the_results": {"notes": ["Of the sites that DFT relaxed, the cheapest is O2.", "Relaxing moves the nearest atoms: 1 Ge by 0.23 Å inwards; 4 Li by 0.04 to 0.19 Å outwards.", "The crystal's gap in r²SCAN is 5.04 eV, and the vacancy leaves 2.0 electrons in it, about 1.6 eV above the valence band. Further filled levels lie up to about 0.3 eV above the valence band.", "A learned potential (PET-OMat) gave DFT its first guesses, and found no other low minimum by pushing the atoms around this vacancy. Also relaxed: O1, 0.11 eV higher (its largest move is Li's 0.26 Å and its highest filled level lies about 1.7 eV above the valence band).", "The remaining notes are on the crystal's structure and ground state.", "Learned potentials relaxed some other structures of this formula and put them higher, and DFT didn't calculate them, so one may still be lower."]}, "run_times": {"this_property": ["The learned potential PET-OMat, relaxations of a supercell with a vacancy (107 atoms, 2 defect positions): 2.0 min on 16 vCPUs (AMD EPYC).", "r²SCAN relaxation in a fixed cell, 3 runs (9 k-points): from 23 s (108 atoms, 5 steps) to 53 s (107 atoms, 5 steps) on 16 vCPUs (Intel Xeon), summing to 1.8 min.", "r²SCAN single point, 8 runs (107 atoms): from 22 s (9 k-points) to 1.7 min (9 k-points, spin-polarised) on 16 vCPUs (Intel Xeon), summing to 7.0 min.", "r²SCAN single point, 2 runs (18 atoms): 6 s (54 k-points) and 7 s (108 k-points) on 4 vCPUs (Intel Xeon).", "Together these used 2.9 vCPU-hours.", "Its runs, timed or not, include those on the perfect crystal, but not any shared ones behind its element's energy."]}}